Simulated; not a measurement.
{"formula": "FeS2", "space_group": "Pa-3", "property": "the elastic constants, and the bulk, shear and Young's moduli", "method": {"name": "small strains, starting from the crystal as relaxed in AM05", "program": "VASP 6.6.1", "run_in": "AM05", "as_run": ["VASP strained the relaxed crystal, in AM05."], "in_general": "The cell is strained slightly along each independent direction, its atoms are relaxed, and the elastic constants are read from the stresses, in the ground state's own method and magnetic order. The moduli are Hill's means for a dense polycrystal at 0 K. They say how a perfect crystal gives at first, and nothing of when it yields or breaks. Our DFT code, VASP or ABINIT gives the forces and stresses, and our own scripts fit the constants to them. Outside our DFT code they also relax the atoms, and they correct VASP's stress for its cutoff."}, "notes": ["VASP strained the relaxed crystal, in AM05."], "values": {"bulk_modulus_in_GPa": 183, "shear_modulus_in_GPa": 154, "Young's_modulus_in_GPa": 361}, "structure": {"cell": {"a": 5.314}, "sites": [["Fe", "4a", 0, 0, 0], ["S", "8c", 0.3818, 0.3818, 0.3818]], "relaxed_in": "AM05", "starting_structure": "a measured one from the Crystallography Open Database"}, "notes_on_the_results": {"notes": ["Elastic constants in GPa (atoms relaxed under strains of about 1%): C₁₁ = 460, C₁₂ = 44.8, C₄₄ = 126.", "A polycrystal, by Hill's mean: bulk modulus 183 GPa, shear modulus 154 GPa, Young's modulus 361 GPa, Poisson's ratio 0.17."]}, "run_times": {"this_calculation": ["The learned potential PET-OMat, finite-difference Hessian to precondition DFT's relaxation, 2 runs (12 atoms): 14 s each on 4 vCPUs (AMD EPYC).", "VASP, AM05 relaxation in a fixed cell for the elastic constants, 2 runs (12 atoms, 11×11×11 k-mesh): 16 min (2 steps) and 19 min (3 steps) on 16 vCPUs (AMD EPYC).", "Together these used 9.5 vCPU-hours."]}}